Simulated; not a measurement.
{"formula": "Ba2YCr3O7", "space_group": "Pmmm", "property": "band gap", "method": {"name": "HSE06, without phonons or spin–orbit coupling", "program": "dft", "known_error": "In our tests on 44 magnetic insulators of 3d metals, HSE06 missed the measured gap, mostly an edge of absorption, by 0.7 eV on average, and was usually too wide."}, "notes": ["Whether the gap is direct is judged in the zone of the magnetic cell, which is twice as large as the crystal's primitive cell and folds its bands.", "The remaining notes are on the crystal's structure and ground state.", "r²SCAN+U can choose the wrong magnetic order, or give one to a crystal that really has none."], "caution": "The crystal's structure or ground state is in some doubt; see the notes after the results.", "values": {"band_gap_eV": 1.51, "gap_type": "indirect", "least_direct_gap_eV": 1.9, "sizes_of_the_largest_moments_within_atomic_spheres_μB": {"Cr": 2.84}}, "structure": {"cell": {"a": 3.884, "b": 3.96, "c": 11.391}, "sites": [["Ba", "2q", 0, 0, 0.3191], ["Y", "1a", 0, 0, 0], ["Cr", "1h", 0.5, 0.5, 0.5], ["Cr", "2t", 0.5, 0.5, 0.1471], ["O", "1d", 0.5, 0, 0.5], ["O", "2r", 0, 0.5, 0.1246], ["O", "2s", 0.5, 0, 0.125], ["O", "2t", 0.5, 0.5, 0.3233]], "relaxed_in": "r²SCAN+U (U = 1 eV on Cr)", "starting_structure": "a calculated one from the Materials Project"}, "ground_state": {"method": "r²SCAN+U", "program": "dft", "energy_above_hull_meV_per_atom": 54, "band_gap_eV": 1.08, "magnetic_order": "antiferromagnetic"}, "notes_on_the_results": {"notes": ["The remaining notes are on the crystal's structure and ground state.", "The lowest calculated mixture of competing phases rests on the fitted energy of Cr, with which that metal's compounds are usually off by 0.1 eV for each of its atoms, and seldom by over 0.3. Alloys and other metal-rich compounds of Cr are left out in r²SCAN+U, and one of them might lower the mixture."]}, "run_times": {"this_property": ["HSE06 single point with band energies, 2 runs (26 atoms, 18 k-points, bands at 5 k-points, spin-polarised): 44 to 55 s each on 16 vCPUs (AMD EPYC).", "PBEsol+U single point, 2 runs (26 atoms, 8 k-points, spin-polarised): 14 to 15 s each on 4 vCPUs (AMD EPYC).", "PBEsol+U search for the lowest filling of the orbitals (26 atoms, 8 k-points, spin-polarised, light settings): 22 s on 4 vCPUs (AMD EPYC).", "Together these used 30 vCPU-minutes."]}}